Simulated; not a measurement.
{"formula": "CaAu3Si", "space_group": "P4/nmm", "property": "orbital make-up of the electronic states", "method": {"name": "r²SCAN, with Löwdin's projections of the states", "program": "our DFT code", "known_error": "In our tests on 61 crystals, our DFT code and VASP agreed within 0.05 eV on a centre and 1 point on a share nine times in ten, but another choice of orbitals often changes a share by 10 to 60% of itself, and typically moves a centre by 0.1 eV, or by 0.3 for an early metal's d and 0.7 for a metal's p."}, "notes": ["Our DFT code projects the states on free atoms' orbitals, made orthogonal by Löwdin's method, and our own script averages over energy, so counts and shares are approximate.", "A shell's centre is the mean energy of the middle 80% of its filled states, over all its element's atoms, and its marks are the means around their 10% and 90% points. Its count includes its share of the bonds, so a formally empty shell has one too.", "Energies are from the Fermi level, and states are counted down to −12 eV, or −17 for Si 3p. A shell may have gaps between its marks, so its centre is a mean and needn't be a level. Weight in a distant band can pull a mark far out, and the centre too.", "Densities of states are of both spins, and are converged to about 5%, except beside narrow peaks and in dips. Those at the Fermi level are averaged over about 0.1 eV, so beside a steep edge they take in its tail.", "The empty d shell of Ca is projected on for the shares, and not for the counts.", "The d shell of Ca is wide enough to take in part of the neighbours' states, so its weight at the Fermi level can be too high.", "These states are calculated without spin–orbit coupling, which would split Au 5d."], "caution": "Some of these results are doubtful; see the notes after them.", "structure": {"origin_choice": 2, "cell": {"a": 6.149, "c": 5.39}, "sites": [["Ca", "2a", 0.75, 0.25, 0], ["Au", "2c", 0.25, 0.25, 0.1565], ["Au", "4e", 0, 0, 0.5], ["Si", "2c", 0.25, 0.25, 0.723]], "relaxed_in": "r²SCAN", "starting_structure": "a calculated one, made by putting other elements into a structure from the Materials Project or the Crystallography Open Database and relaxing it with the learned potential PET-OMat"}, "values": {"filled_shells": {"Au 5d": {"electrons_per_atom": 9.7, "centre_eV": -5.03, "lower_mark_eV": -6.6, "upper_mark_eV": -3.4}, "Si 3p": {"electrons_per_atom": 3.4, "centre_eV": -3.95, "lower_mark_eV": -7.3, "upper_mark_eV": -0.9}}, "states_at_the_fermi_level_per_eV_per_atom": 0.41, "mean_states_per_eV_per_atom_in_ranges_from_the_fermi_level": {"−1.5 to 0 eV": 0.32, "−0.3 to 0 eV": 0.37, "0 to 0.3 eV": 0.43, "0 to 1.5 eV": 0.36}, "shares_at_the_fermi_level_percent": {"Ca 3d": 23, "Si 3p": 15, "Au 5d": 11, "the rest": 51}, "states_at_the_fermi_level_per_eV_per_atom_of_its_element": {"Ca 3d": 0.46, "Au 5d": 0.072, "Si 3p": 0.31}}, "ground_state": {"method": "r²SCAN", "program": "our DFT code", "energy_above_hull_meV_per_atom": 5, "magnetic_order": "none"}, "notes_on_the_results": {"notes": ["Within 1.5 eV of the Fermi level the density of states, per eV and atom and averaged over about 0.1 eV, is highest (0.46) at +0.10 eV. Within 1.5 eV of the Fermi level it is lowest (0.16) at −0.55 eV.", "The rest of the states lies in shells that aren't named, such as most elements' outer s, or in no orbital, as between the atoms. At the Fermi level it is so large that the named shells are a poor description. Most metals' empty p shells aren't projected on, so their neighbours' counts and shares take in part of that weight."]}, "run_times": {"this_property": ["Our DFT code, r²SCAN single point with density of states, 2 runs (10 atoms, 252 k-points, 1,452-point k-mesh for the density of states): 13 to 16 s each on 16 vCPUs (AMD EPYC).", "Of these, the runs added for the analysis of the shells (methods run: r²SCAN) used 4.3 vCPU-minutes.", "Of these, the runs added for the analysis of the Fermi level (methods run: r²SCAN) used 3.5 vCPU-minutes.", "A calculation may also rest on runs that weren't added for it."]}}